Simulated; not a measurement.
{"formula": "Ca3CeNp2N6", "space_group": "C2/m", "property": "magnetic ground state among collinear orders", "method": {"name": "r²SCAN", "program": "dft", "known_error": "On compounds of Ce, Yb and the actinides in our tests, it told rightly whether a magnet has a net moment or is an antiferromagnet in 29 of 41, and gave moments to 30 of 43 that have no magnetic order."}, "notes": ["The moments are spins alone, and a site's is that within a sphere whose radius is about 0.4 of its atom's shortest bond.", "A label such as N1 counts that element's sites, in the structure's order.", "The values with spin–orbit coupling rest on a further run, with no atom moved and the spins started along c. All the others leave it out. A small change in an actinide's spin doesn't show that the coupling matters little.", "A partly filled 5f shell has several states in r²SCAN, and a calculation can end in one that is up to 0.1 eV per atom above the lowest, with another gap and another ranking of the magnetic orders.", "The moments on neptunium are the spins alone, without the orbital moment, which opposes the spin and is usually as large or larger. The real moments on neptunium, and their order, may be quite different, or they may vanish.", "r²SCAN puts the filled 5f levels of neptunium too high and the empty ones too low, so the real gap may be much wider than r²SCAN's."], "caution": "Some of these results are doubtful; see the notes after them.", "values": {"magnetic_order": "antiferromagnetic", "kind_of_order_is_decided_in_this_method": true, "net_moment_μB_per_formula_unit": 0.0, "site_moments_μB": {"Ce": [0.14, -0.14], "Np": [2.6, -2.6], "N1": [0.07, -0.07], "N2": [0.03, -0.03], "N3": [0.04, -0.04]}, "with_spin_orbit": {"sizes_of_spin_moments_μB": {"Np": 2.43}}, "without_it_on_the_same_k_points": {"sizes_of_spin_moments_μB": {"Np": 2.6}}, "list_of_orders": [{"order": "parallel spins", "energy_meV_per_magnetic_atom": 0}, {"order": "the ground state's order (spins opposed in half of the Np–Np pairs at 3.52 Å, 1/3 at 6.07 Å, all at 6.09 Å and none at 6.11 Å)", "energy_meV_per_magnetic_atom": 0.0}, {"order": "spins opposed in half of the Np–Np pairs at 3.52 Å, 2/3 at 6.07 Å, all at 6.09 Å and none at 6.11 Å", "energy_meV_per_magnetic_atom": 0.7}, {"order": "spins opposed in none of the Np–Np pairs at 3.52 Å, all at 6.07 Å, none at 6.09 Å and none at 6.11 Å", "energy_meV_per_magnetic_atom": 2.9}]}, "structure": {"cell": {"a": 15.328, "b": 3.538, "c": 6.996, "beta": 102.46}, "sites": [["Ca", "2a", 0, 0, 0], ["Ca", "4i", 0.3331, 0, 0.6665], ["Ce", "2c", 0, 0, 0.5], ["Np", "4i", 0.3333, 0, 0.1659], ["N", "4i", 0.1626, 0, 0.6051], ["N", "4i", 0.173, 0, 0.0652], ["N", "4i", 0.4916, 0, 0.2626]], "relaxed_in": "r²SCAN", "starting_structure": "a calculated one from the Alexandria database"}, "ground_state": {"method": "r²SCAN", "program": "dft", "energy_above_hull_meV_per_atom": 7}, "notes_on_the_results": {"notes": ["By their coarse meshes of k-points, the list's energies can be several meV off.", "Spins are opposed in half of the Np–Np pairs at 3.54 Å. The spins form (001) layers 2.3 to 4.6 Å apart, two up and two down.", "This is the lowest state found from 14 collinear starts. The list's distances and energies, per Np, are from rougher runs with fewer k-points, on the structure relaxed from parallel spins. With the two compared states relaxed and with the full k-points, this state lies 16.2 meV per Np below parallel spins. The list leaves out further states, from +4.3 up. In the list, the states at 0 and +2.9 are metals.", "This order ends lower than in the list, after a relaxation that shifts atoms by up to 0.04 Å."]}}